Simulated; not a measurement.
{"formula": "TiSi", "space_group": "Pnma", "property": "relaxed structure and ground state", "method": {"name": "OFR2", "program": "VASP 6.6.1", "in_general": "The crystal is relaxed with density functional theory in VASP, a plane-wave PAW code, using OFR2, a meta-GGA functional that takes the density's Laplacian in place of the orbitals' kinetic energy, with spin. DFT starts from a learned potential's guess (PET-MAD or PET-OMat) where that lies near the starting structure, and from the starting structure too where the guess goes far. A few collinear magnetic orders are tried wherever a moment survives, and the relaxation keeps the starting symmetry unless such an order lowers it. All this is at 0 K, for perfectly ordered crystals, without zero-point energy, spin–orbit coupling, a Hubbard U or long-range dispersion forces. VASP gives the energies, forces and stresses, and our own optimiser moves the atoms and the cell, with the stress corrected for the finite cutoff. In our tests 14 of 17 magnets with up to four atoms gave a result, for 4 to 38 core-hours each, and most larger ones hadn't after three hours on 16 CPUs. Its stress missed its energy's slope by enough to move the volumes of elemental H, Mn and Fe by 4 to 5%, and its forces on Zr were noisy by up to 0.08 eV/Å. Two elements that it doesn't take here converged in it to energies that seem too low by over 0.1 eV per atom, and a compound could do the same.", "caveats": ["In our tests this functional took one or more elements, which it isn't run on, to energies that seem too low by over 0.1 eV per atom. A compound could do the same."]}, "values": {"volume_Å3_per_atom": 14.61, "density_g_per_cm3": 4.32, "formation_energy_eV_per_atom": -0.76, "band_gap_eV": 0.0, "magnetic_order": "none"}, "structure": {"cell": {"a": 6.483, "b": 3.626, "c": 4.971}, "sites": [["Ti", "4c", 0.1762, 0.25, 0.1288], ["Si", "4c", 0.0441, 0.25, 0.646]], "relaxed_in": "OFR2", "starting_structure": "a calculated one from the Materials Project", "before_relaxation": {"space_group": "Pnma", "cell": {"a": 6.512, "b": 3.632, "c": 4.993}, "sites": [["Ti", "4c", 0.1757, 0.25, 0.1282], ["Si", "4c", 0.0439, 0.25, 0.6446]]}}, "notes_on_the_results": {"notes": ["Relaxed TiSi: space group Pnma, 8 atoms in the primitive cell, 14.61 Å³ per atom, 4.32 g/cm³", "Neighbours: Ti has 7 Si at 2.55 to 2.75 Å and 8 Ti (2 at 3.18, 4 at 3.22 and 2 at 3.46 Å). Si has 2 Si at 2.39 Å and 7 Ti at 2.55 to 2.75 Å.", "Formation energy: −0.760 eV per atom, from hcp Ti (space group P6_3/mmc) and Si (space group Fd-3m).", "Magnetism: no moments. No lower state came from starting with parallel spins.", "Band gap (OFR2): none, as the valence and conduction bands overlap, by at least 0.40 eV. The density of states at the Fermi level, averaged over about 0.1 eV, is 0.25 per eV per atom."]}, "run_times": {"this_calculation": ["VASP, OFR2 single point, 4 runs (8 atoms): from 65 s (200 k-points, light settings) to 4.2 min (384 k-points) on 4 vCPUs, summing to 10 min.", "The learned potential PET-OMat, finite-difference Hessian to precondition DFT's relaxation (8 atoms): 8 s on 4 vCPUs (Intel Xeon).", "VASP, OFR2 relaxation (8 atoms, 168 k-points, 4 steps): 2.6 min on 16 vCPUs (Intel Xeon).", "VASP, OFR2 single point with band energies (8 atoms, 360 k-points, bands at 883 k-points): 8.2 min on 16 vCPUs (AMD EPYC).", "Together these used 3.6 vCPU-hours."]}}